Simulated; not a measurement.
{"formula": "Mg5Ag4", "space_group": "P6_3/mcm", "property": "plasma frequency and Fermi velocity", "method": {"name": "r²SCAN", "program": "The DFT code and BoltzTraP2 26.3.1", "known_error": "In our tests on 28 metals, its plasma frequencies missed the measured ones by 13% in the median and were mostly too high, most of all in the magnets Fe and FeSn, at 1.7 and 2.6 times the measured."}, "notes": ["BoltzTraP2 interpolated the bands from 2300 irreducible k-points. The sums over the Fermi surface are at 300 K, without spin–orbit coupling. The plasma frequency is Drude's, unscreened. All electrons are taken to have one mean free path λ, which isn't calculated. Correlations that make electrons heavier are left out."], "values": {"plasma_frequency_eV": 5.32, "rms_fermi_velocity_1e5_m_per_s": 9.19, "resistivity_times_mean_free_path_1e-16_ohm_m2": 17.0, "lowest_plasma_frequency_eV": 5.28, "highest_plasma_frequency_eV": 5.4, "resistivity_times_mean_free_path_along_best_axis_1e-16_ohm_m2": 15.9, "resistivity_times_mean_free_path_along_worst_axis_1e-16_ohm_m2": 17.7}, "structure": {"cell": {"a": 8.219, "c": 5.758}, "sites": [["Mg", "4d", "1/3", "2/3", 0], ["Mg", "6g", 0.2971, 0, 0.25], ["Ag", "2b", 0, 0, 0], ["Ag", "6g", 0.6314, 0, 0.25]], "relaxed_in": "r²SCAN", "starting_structure": "a calculated one from the Alexandria database"}, "ground_state": {"method": "r²SCAN", "program": "dft", "energy_above_hull_meV_per_atom": 37, "magnetic_order": "none"}, "notes_on_the_results": {"notes": ["The plasma frequency is 5.28 eV in the ab plane and 5.40 along c, with a root mean square of 5.32. On their own k-mesh, these sums have 0.24 states per eV and atom at the Fermi level.", "The resistivity times λ is 17.7 × 10⁻¹⁶ Ω m² in the ab plane and 15.9 along c, with a harmonic mean of 17.0."]}, "run_times": {"this_property": ["r²SCAN single point with band energies, 15 runs (18 atoms, 175 k-points): from 8 s (bands at 35 k-points) to 81 s (bands at 320 k-points) on 16 vCPUs, summing to 8.0 min.", "BoltzTraP2, band interpolation and Boltzmann transport, 6 runs (18 atoms): from 7 s (6 bands, 35 irreducible k-points) to 50 s (7 bands, 2,300 irreducible k-points) on 4 vCPUs (AMD EPYC), summing to 1.7 min.", "Together these used 2.2 vCPU-hours."]}}